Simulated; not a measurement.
{"compound": "HfBr4", "formula": "Br4Hf", "g_per_mol": 498.1, "ligands_with_charges_guessed_from_their_bond_lengths": {"Br": "[Br-], bound by 1 Br in the start"}, "crystal": "This packing is hypothetical. The start is the measured structure of TiBr4 (Troyanov et al., 1990, Zhurnal Neorganicheskoi Khimii 35 882; COD 1535632), with its Ti replaced by Hf. A real crystal of the compound, if there is one, may pack or join in another way, which would probably make it less volatile. As it's used here, it's in Pa-3 and is made of molecules, with 8 Br4Hf in a primitive cell.", "method": "Plane-wave PAW DFT in VASP 6.6.1, at 520 eV, without spin–orbit coupling. rev-vdW-DF2 relaxed the crystal, with its cell and in its starting symmetry unless a mode at Γ proved clearly unstable, and the free molecule. r²SCAN-D4, r²SCAN+rVV10 and, in all but the dearest crystals, PBE0-D4 are single points on those structures. The compound is taken to stay this crystal and to evaporate whole: melting, other crystal forms, the loss of a ligand and decomposition weren't calculated, so a value doesn't show that it can be sublimed. Each molecule is in a cube that keeps it over 9 Å from its images, with a dipole correction. The crystal's k-mesh is 2×2×2 for its energies, in a primitive cell of 11.4×11.4×11.4 Å. PBE0's exact exchange is cut off at 7 Å in both phases. No larger or smaller molecule was tried in the vapour. Every method shares rev-vdW-DF2's harmonic vibrations. The crystal has no thermal expansion or disorder, which overstates the entropy of sublimation and the pressure. The gas is ideal, with one conformer and any mirror image. Above its melting point the real pressure is the liquid's, which is lower. The vibrations come from finite differences, of 0.015 Å in the gas and 0.015 Å in the crystal, in a cell of 40 atoms at one k-point, with Phonopy and no dipole–dipole correction. Imaginary modes count as real, and none as under 8 cm⁻¹.", "known_errors": ["In a check against measurements, rev-vdW-DF2 met our marks for enthalpies and temperatures, but missed our mark for changes between like compounds. They're mostly halides, carbonyls, cyclopentadienyls and β-diketonates, with no amide or alkoxide. Some vibrations, single points and gases' shapes were redone after its first scores.", "On 69 measured crystals the enthalpy's mean error was 13% in rev-vdW-DF2, 13% in r²SCAN-D4, 19% in r²SCAN+rVV10 and 11% in PBE0-D4, with biases of +8%, +3%, +17% and +3%. Part of that is the measurements', as two of one compound differ by 13% on average, in the 39 that have several. In rev-vdW-DF2 the change between 92 like pairs was off by 14 kJ/mol (81% of its mean size), with the right sign in 40 of the 53 changes of 10 kJ/mol or more.", "On 29, the kelvins at which a measured pressure is reached were off by 8%, 12%, 8% and 12%, in that order of methods, and the pressures by a mean 1.0, 1.6, 1.0 and 1.7 powers of ten. For the 16 metal-organics, hypothetical packings included, log10 of the calculated pressure over the measured one averaged +1.2, +1.9, +0.1 and +2.4, and 9 M(acac)3's entropies of sublimation were 12 to 20% too high, which r²SCAN+rVV10's high enthalpies offset.", "Hypothetical packings were off by 24% in 25 enthalpies and 15% in 6 temperatures, in rev-vdW-DF2. The worst temperature, ZrBr4's, was off by -44%.", "A second DFT program, our DFT code, repeated 44 early crystals' static energies on the same structures. It differed by a mean 1.5% in r²SCAN+rVV10, but was always lower in rev-vdW-DF2: by 4 to 7% for compounds with carbon, and by up to 18% for halides.", "In small crystals, 680 eV (six tested) or finer grids (five) moved the static energies by 0.6% at most. Another 3 Å on the least vacuum and the mesh's least repeat (eleven) moved them by up to 0.3%, or 2% in SbI3. A larger cell for the vibrations moved six crystals' entropies by up to 1.6%, and their lowest optical modes by up to 7%, but in 39 whose first cell had forces of over 0.04 eV/Å it moved the entropy by up to 6%, and in 17 of those a low mode by 10 to 58%. ", "For a random 30 early molecules of over 35 atoms, a longer search of the gas's shapes, from another seed, gained at most 0.6 kJ/mol (0.3% of the static energy). "], "spin": {"net_unpaired_electrons": "0", "about": "No other spin of the crystal's own molecule was calculated."}, "sublimation": [{"change": "HfBr4, crystal → HfBr4, gas", "static_energy_kJ_per_mol": {"rev-vdW-DF2": 62.8, "r²SCAN-D4": 50.0, "r²SCAN+rVV10": 61.9, "PBE0-D4": 67.4, "range": "17.4 kJ/mol, 29% of their mean size"}, "enthalpy_at_298_K_kJ_per_mol": {"rev-vdW-DF2": 57.8, "r²SCAN-D4": 45.1, "r²SCAN+rVV10": 56.9, "PBE0-D4": 62.4, "range": "17.3 kJ/mol, 31% of their mean size"}, "entropy_at_298_K_and_1_bar_J_per_mol_K": 161, "zero_point_change_kJ_per_mol": -1.2}], "vapour_pressure_over_the_crystal": {"°C": [-50, 0, 25, 50], "log10_Pa": {"rev-vdW-DF2": [-0.2, 2.3, 3.3, 4.0], "r²SCAN-D4": [2.8, 4.8, 5.5, 6.1], "r²SCAN+rVV10": [0.0, 2.5, 3.4, 4.2], "PBE0-D4": [-1.3, 1.5, 2.5, 3.3], "range": [4.1, 3.3, 3.0, 2.8]}, "K_at_which_it_is_133_Pa_(1_Torr)": {"rev-vdW-DF2": 268, "r²SCAN-D4": 210, "r²SCAN+rVV10": 264, "PBE0-D4": 289, "range": "79 K, 31% of their mean size"}}, "parts_of_the_first_static_energy_kJ_per_mol": {"parting_the_rigid_molecules_in_rev-vdW-DF2": 62.8, "their_relaxing_in_the_gas_in_rev-vdW-DF2": 0.0, "the_D4_term_of_r²SCAN-D4": 31.7, "the_D4_term_of_PBE0-D4": 76.0}, "in_rev-vdW-DF2": {"mean_bonds_Å": {"relaxed_crystal": {"Hf–Br": 2.454}, "gas": {"Hf–Br": 2.453}}, "crystal": {"density_g_per_cm3": 4.46, "short_contacts_between_molecules_Å": {"Br···Br": 3.96}, "lowest_optical_modes_at_Γ_cm-1": "21 24 24 26 26 26 26 26 26 27 27 27", "space_group": "Pa-3", "hall_symbol": "-P 2ac 2ab 3", "cell_Å_and_degrees": [11.405, 11.405, 11.405, 90.0, 90.0, 90.0], "fractional_sites": "Hf 0.1284 0.1284 0.1284; Br 0.2526 0.2526 0.2526; Br 0.0054 0.0021 0.2518"}, "gas": {"HfBr4": {"search": "The learned potential OrbMol-v2 relaxed 8 shaken starts, with any groups turned, and no other isomer tried. DFT relaxed the shape that it has in the crystal's start, and the potential's lowest. They ended within 0.3 kJ/mol.", "ligand_atoms_at_bonding_distance": "Hf has 4 Br", "dipole_D": 0.0, "symmetry_within_0.3_Å": {"symmetry_number": 12}, "lowest_modes_cm-1": "62 62 68 68 68 228 269 269 269", "structure_Å": "Hf 0.000 0.000 0.000; Br 1.093 1.597 1.507; Br -1.503 1.206 -1.518; Br -1.292 -1.615 1.318; Br 1.702 -1.187 -1.307"}}}, "doubts": ["Hf is larger than Ti, and has few and small ligands here, so the real compound may well form bridges, and be far less volatile."], "run_times": ["r²SCAN single point on a molecule, to choose its spin, in VASP (5 atoms): 49 s on 16 vCPUs (AMD EPYC).", "rev-vdW-DF2 relaxation of a crystal and its cell in VASP (40 atoms): 410 s on 16 vCPUs (AMD EPYC).", "rev-vdW-DF2 force constants of a crystal by finite differences in VASP (40 atoms): 373 s on 16 vCPUs (AMD EPYC).", "phonons and free energies from the force constants, in Phonopy (40 atoms): 2 s on 4 vCPUs (AMD EPYC).", "single points on a crystal, up to r²SCAN+rVV10, in VASP (40 atoms): 423 s on 16 vCPUs (AMD EPYC).", "single points on a crystal, up to PBE0, in VASP (40 atoms): 1,995 s on 16 vCPUs (AMD EPYC).", "rev-vdW-DF2 single point on a molecule in its crystal's shape, in VASP (5 atoms): 75 s on 16 vCPUs (AMD EPYC).", "a search of a molecule's shapes, with the learned potential OrbMol-v2 (5 atoms): 9 s on 8 vCPUs (Intel Xeon).", "rev-vdW-DF2 relaxation of a molecule in VASP, 2 runs (5 atoms): 113 to 197 s each on 16 vCPUs (AMD EPYC).", "rev-vdW-DF2 force constants of a molecule by finite differences in VASP (5 atoms): 275 s on 16 vCPUs (AMD EPYC).", "single points on a molecule, up to r²SCAN+rVV10, in VASP (5 atoms): 187 s on 16 vCPUs (AMD EPYC).", "single points on a molecule, up to PBE0, in VASP (5 atoms): 91 s on 16 vCPUs (AMD EPYC)."]}